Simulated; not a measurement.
{"formula": "La4Ga2C", "space_group": "I4/mmm", "property": "electric field gradients and quadrupole couplings", "method": {"name": "r²SCAN", "program": "dft", "known_error": "In our tests on 74 crystals, 83 quadrupole couplings of various elements lay typically 10% from the measured ones, and within 25% four times in five, though small ones can be far off."}, "notes": ["The gradients are for atoms at rest. Vzz is the tensor's principal value of largest size. A coupling is the size of eQVzz/h, for the isotope's tabulated quadrupole moment Q (Stone, IAEA, INDC(NDS)-0833, 2021). A site's number counts its element's sites in the structure's order."], "caution": "Some of these results are doubtful; see the notes after them.", "values": {"sites": {"La1": {"Vzz_1e21_V_per_m2": -27.5, "asymmetry": 0.56, "isotope": "139La", "quadrupole_coupling_size_MHz": 137, "highest_NQR_line_MHz": 28.4}, "La2": {"Vzz_1e21_V_per_m2": -14.6, "asymmetry": 0.0, "isotope": "139La", "quadrupole_coupling_size_MHz": 72.5, "highest_NQR_line_MHz": 15.5}, "Ga": {"Vzz_1e21_V_per_m2": 7.06, "asymmetry": 0.0, "Vzz_axis": "along c (towards a neighbouring La)", "isotope": "69Ga", "quadrupole_coupling_size_MHz": 29.2, "highest_NQR_line_MHz": 14.6}, "C": {"Vzz_1e21_V_per_m2": 0.18, "asymmetry": 0.0}}}, "structure": {"cell": {"a": 5.289, "c": 14.682}, "sites": [["La", "4c", 0, 0.5, 0], ["La", "4e", 0, 0, 0.1745], ["Ga", "4e", 0, 0, 0.3802], ["C", "2a", 0, 0, 0]], "relaxed_in": "r²SCAN", "starting_structure": "a calculated one from the Alexandria database"}, "ground_state": {"method": "r²SCAN", "program": "dft", "energy_above_hull_meV_per_atom": 77, "magnetic_order": "none"}, "notes_on_the_results": {"notes": ["By Löwdin's projections, Ga's p orbital along the axis of Vzz holds 0.65 electrons, and the two across it 0.88 each on average. These counts move charge from anions to cations, so they compare only between sites with like neighbours, and to about 0.03 electron. In our tests such counts followed large changes of a gradient, but not always those of about 10%.", "At La1, La2 and C, a coarser mesh of k-points may change the gradient by up to a quarter, or by 0.04 × 10²¹ V/m² where it is small.", "The remaining notes are on the crystal's structure and ground state.", "The ground state's bands, in r²SCAN, touch or overlap only slightly, and that functional can close a real gap."]}, "run_times": {"this_property": ["r²SCAN single point with electric field gradients (7 atoms, 1,944 k-points): 16 s on 16 vCPUs (Intel Xeon).", "r²SCAN single point with electric field gradients (7 atoms, 864 k-points): 22 s on 4 vCPUs (Intel Xeon).", "r²SCAN single point (7 atoms, 512 k-points): 32 s on 4 vCPUs (Intel Xeon).", "Together these used 7.9 vCPU-minutes."]}}